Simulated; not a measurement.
{"formula": "MgAu4Al", "space_group": "C2/m", "property": "relaxed structure and formation energy", "method": {"name": "r²SCAN", "program": "our DFT code", "known_error": "On alloys and other crystals with few anions or none in our tests, it missed measured formation enthalpies by 0.05 eV per atom and volumes by 1.5% on average. Its competing phases and elements may have used any of our builds. Put on one zero, their energies agreed within 0.13 meV per atom in nine of ten, but about one magnetic run in fifty ended in another state."}, "notes": ["A learned potential took the relaxation's first steps, and DFT finished it. No distortion of lower symmetry was looked for, except any that an order of spins or orbitals brings, so the crystal may be unstable against one.", "The values with spin–orbit coupling rest on a further run, with no atom moved. All the others leave it out. In our tests on six compounds, our DFT code and VASP differed by 0.01 eV per atom on average in the coupling's effect on the formation energy.", "The hull is built from a list of measured and predicted phases of these elements, in the same method. Most of those were relaxed by a learned potential and then loosely by DFT, which in a few left the potential's cell as it was.", "In our tests the cohesive energies of 22 transition metals missed by 0.4 eV per atom on average, and a compound carries its elements' errors in proportion.", "The states at the Fermi level are averaged over about 0.1 eV.", "A label such as Au1 counts that element's sites, in the structure's order.", "The formation energy is relative to hcp Mg, fcc Au and fcc Al.", "Our list of phases has no other structure of this formula, so none was compared."], "structure": {"cell": {"a": 9.701, "b": 3.276, "c": 6.841, "beta": 110.85}, "sites": [["Mg", "2a", 0, 0, 0], ["Au", "4i", 0.3316, 0, 0.1819], ["Au", "4i", 0.3547, 0, 0.6596], ["Al", "2c", 0, 0, 0.5]], "relaxed_in": "r²SCAN", "before_relaxation": {"source": "a guess, made by putting other elements into another crystal's structure, and relaxing or resizing it with learned potentials", "space_group": "C2/m", "cell": {"a": 9.682, "b": 3.369, "c": 6.703, "beta": 110.72}, "sites": [["Mg", "2a", 0, 0, 0], ["Au", "4i", 0.3317, 0, 0.1827], ["Au", "4i", 0.3538, 0, 0.6581], ["Al", "2c", 0, 0, 0.5]]}}, "values": {"formation_energy_eV_per_atom": -0.408, "energy_above_hull_meV_per_atom": 7, "cohesive_energy_eV_per_atom": 3.57, "band_gap_eV": 0.0, "states_at_fermi_level_per_eV_per_atom": 0.27, "unenhanced_sommerfeld_coefficient_mJ_per_K2_per_mol_of_atoms": 0.63, "density_g_per_cm3": 13.72, "volume_Å3_per_atom": 16.93, "magnetic_order": "none", "formation_energy_with_spin_orbit_eV_per_atom": -0.419, "band_gap_with_spin_orbit_eV": 0.0, "states_at_fermi_level_with_spin_orbit_per_eV_per_atom": 0.27, "dimensions_of_bonding": 3, "is_polar": false, "nearest_neighbours_Å": {"Au–Al": 2.64, "Mg–Au": 2.79}, "neighbours": {"Mg": "10 Au (4 at 2.79, 4 at 2.89 and 2 at 3.01 Å) and 2 Mg at 3.28 Å", "Au1": "2 Al at 2.75 Å, 8 Au at 2.84 to 3.28 Å and 3 Mg (2 at 2.89 and 1 at 3.01 Å)", "Au2": "3 Al (2 at 2.64 and 1 at 3.22 Å), 2 Mg at 2.79 Å and 8 Au at 2.84 to 3.28 Å", "Al": "10 Au (4 at 2.64, 4 at 2.75 and 2 at 3.22 Å)"}, "shortest_distances_of_other_pairs_Å": {"Al–Al": 3.28, "Mg–Al": 3.42}, "lowest_mixture_of_other_formulas": [{"formula": "Mg2Au6Al", "space_group": "P4_2/mnm", "share_of_atoms": 0.643, "formation_energy_eV_per_atom": -0.443, "structure_is_from": "Alexandria"}, {"formula": "Au7Al4", "space_group": "P2_1/m", "share_of_atoms": 0.262, "formation_energy_eV_per_atom": -0.349, "structure_is_from": "our own calculations"}, {"formula": "MgAu3", "space_group": "Cmcm", "share_of_atoms": 0.095, "formation_energy_eV_per_atom": -0.408, "structure_is_from": "the Materials Project"}], "energy_above_that_mixture_meV_per_atom": 7}, "notes_on_the_results": {"notes": ["The relaxed crystal is itself among the listed phases, one built by analogy with a form of TiAu₄Al.", "No lower state came from starting with parallel spins."]}, "run_times": {"relaxation_and_ground_state": ["The learned potential PET-MAD, first guess at the structure, which DFT may not use (6 atoms): 12 s on 4 vCPUs (AMD EPYC).", "Our DFT code, r²SCAN single point, 5 runs (6 atoms): from 11 s (108 k-points, spin-polarised) to 23 s (972 k-points) on 4 vCPUs (AMD EPYC), summing to 73 s.", "Our DFT code, r²SCAN relaxation, 2 runs (6 atoms, 6 steps): 10 s (432 k-points) and 12 s (972 k-points) on 16 vCPUs (AMD EPYC).", "Our DFT code, r²SCAN single point with band energies (6 atoms, 480 k-points, bands at 614 k-points): 10 s on 16 vCPUs (AMD EPYC).", "Our DFT code, r²SCAN single point with density of states (6 atoms, 225 k-points, 1,800-point k-mesh for the density of states): 9 s on 16 vCPUs (AMD EPYC).", "Our DFT code, r²SCAN+SOC single point with density of states (6 atoms, 225 k-points, 1,800-point k-mesh for the density of states): 25 s on 16 vCPUs (AMD EPYC).", "Together these used 23 vCPU-minutes."]}}